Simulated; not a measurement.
{"formula": "La2Au6Zn", "space_group": "P-3m1", "property": "relaxed structure and formation energy", "method": {"name": "r²SCAN", "program": "dft", "known_error": "On alloys and other crystals with few anions or none in our tests, it missed measured formation enthalpies by 0.05 eV per atom and volumes by 1.5% on average. Its competing phases and elements may have used any of our builds. Put on one zero, their energies agreed within 0.13 meV per atom in nine of ten, but about one magnetic run in fifty ended in another state."}, "notes": ["A learned potential took the relaxation's first steps, and DFT finished it. No distortion of lower symmetry was looked for, except any that an order of spins or orbitals brings, so the crystal may be unstable against one.", "The values with spin–orbit coupling rest on a further run, with no atom moved. All the others leave it out.", "The hull is built from a list of measured and predicted phases of these elements, in the same method. Most of those were relaxed by a learned potential and then loosely by DFT, which in a few left the potential's cell as it was.", "In our tests the cohesive energies of 22 transition metals missed by 0.4 eV per atom on average, and a compound carries its elements' errors in proportion.", "The states at the Fermi level are averaged over about 0.1 eV.", "The formation energy is relative to double hcp La, fcc Au and hcp Zn.", "Our list of phases has no other structure of this formula, so none was compared."], "values": {"formation_energy_eV_per_atom": -0.673, "energy_above_hull_meV_per_atom": 56, "cohesive_energy_eV_per_atom": 3.99, "band_gap_eV": 0.0, "states_at_fermi_level_per_eV_per_atom": 0.42, "unenhanced_sommerfeld_coefficient_mJ_per_K2_per_mol_of_atoms": 0.99, "density_g_per_cm3": 13.0, "volume_Å3_per_atom": 21.65, "magnetic_order": "none", "formation_energy_with_spin_orbit_eV_per_atom": -0.669, "band_gap_with_spin_orbit_eV": 0.0, "states_at_fermi_level_with_spin_orbit_per_eV_per_atom": 0.42, "dimensions_of_bonding": 3, "is_polar": false, "nearest_neighbours_Å": {"Au–Zn": 2.62, "La–Au": 3.19}, "neighbours": {"La": "12 Au (3 at 3.19, 6 at 3.27 and 3 at 3.33 Å)", "Au": "1 Zn at 2.62 Å, 4 Au (2 at 2.90 and 2 at 2.94 Å) and 4 La (1 at 3.19, 2 at 3.27 and 1 at 3.33 Å)", "Zn": "6 Au at 2.62 Å [octahedron, angles 82 to 98°]"}, "shortest_distances_of_other_pairs_Å": {"La–Zn": 3.8}, "lowest_mixture_of_other_formulas": [{"formula": "LaAu3", "space_group": "P2_1/m", "share_of_atoms": 0.593, "formation_energy_eV_per_atom": -0.774, "structure_is_from": "our own calculations"}, {"formula": "La2Au6Zn3", "space_group": "R-3c", "share_of_atoms": 0.407, "formation_energy_eV_per_atom": -0.661, "structure_is_by_analogy": true}], "energy_above_that_mixture_meV_per_atom": 56}, "structure": {"cell": {"a": 6.36, "c": 5.563}, "sites": [["La", "2d", "1/3", "2/3", 0.1766], ["Au", "6i", 0.1793, 0.8207, 0.6907], ["Zn", "1a", 0, 0, 0]], "relaxed_in": "r²SCAN", "before_relaxation": {"source": "a calculated one from the Alexandria database", "space_group": "P-3m1", "cell": {"a": 6.412, "c": 5.59}, "sites": [["La", "2d", "1/3", "2/3", 0.1782], ["Au", "6i", 0.1799, 0.8201, 0.6917], ["Zn", "1a", 0, 0, 0]]}}, "notes_on_the_results": {"notes": ["No lower state came from starting with parallel or opposed spins."]}, "run_times": {"relaxation_and_ground_state": ["The learned potential PET-MAD, first guess at the structure, which DFT may not use (9 atoms): 11 s on 4 vCPUs (Intel Xeon).", "r²SCAN single point, 8 runs (9 atoms): from 8 s (4×4×4 k-mesh, spin-polarised) to 26 s (576 k-points) on 4 vCPUs, summing to 2.0 min.", "r²SCAN single point, 4 runs (18 atoms, spin-polarised, light settings): from 12 s to 25 s (both of those: 144 k-points) on 16 vCPUs (AMD EPYC), summing to 67 s.", "r²SCAN relaxation (9 atoms, 243 k-points, 6 steps): 10 s on 16 vCPUs (AMD EPYC).", "r²SCAN single point with band energies (9 atoms, 252 k-points, bands at 142 k-points): 10 s on 16 vCPUs (AMD EPYC).", "r²SCAN single point with density of states (9 atoms, 150 k-points, 1,200-point k-mesh for the density of states): 8 s on 16 vCPUs (AMD EPYC).", "r²SCAN+SOC single point with density of states (9 atoms, 150 k-points, 1,200-point k-mesh for the density of states): 19 s on 16 vCPUs (AMD EPYC).", "Together these used 39 vCPU-minutes."]}}